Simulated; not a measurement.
{"formula": "Zr5Ti4Ir4", "space_group": "I4/m", "property": "electric field gradients and quadrupole couplings", "method": {"name": "r²SCAN", "program": "dft", "known_error": "These runs use's own PAW data, which differ from the ground state's."}, "notes": ["The gradients are for atoms at rest. Vzz is the tensor's principal value of largest size. A coupling is the size of eQVzz/h, for the isotope's tabulated quadrupole moment Q (Stone, IAEA, INDC(NDS)-0833, 2021). A site's number counts its element's sites in the structure's order.", "Spin–orbit coupling is left out, which can move the gradients at and beside Ir. In our tests it moved some heavy elements' by next to nothing, and Bi's in Bi₂Se₃ by over half."], "caution": "Some of these results are doubtful; see the notes after them.", "structure": {"cell": {"a": 10.644, "c": 4.312}, "sites": [["Zr", "2a", 0, 0, 0], ["Zr", "8h", 0.3078, 0.3699, 0], ["Ti", "8h", 0.1017, 0.5817, 0], ["Ir", "8h", 0.0795, 0.2601, 0]], "relaxed_in": "r²SCAN", "starting_structure": "a calculated one from the Alexandria database"}, "values": {"sites": {"Zr1": {"Vzz_1e21_V_per_m2": 11.7, "asymmetry": 0.0, "isotope": "91Zr", "quadrupole_coupling_size_MHz": 49.6, "highest_NQR_line_MHz": 14.9}, "Zr2": {"Vzz_1e21_V_per_m2": -3.61, "asymmetry": 0.3, "isotope": "91Zr", "quadrupole_coupling_size_MHz": 15.4, "highest_NQR_line_MHz": 4.53}, "Ti": {"Vzz_1e21_V_per_m2": 5.4, "asymmetry": 0.04, "isotope": "49Ti", "quadrupole_coupling_size_MHz": 32.2, "highest_NQR_line_MHz": 6.9}, "Ir": {"Vzz_1e21_V_per_m2": 16.5, "asymmetry": 0.49, "Vzz_axis": "at right angles to c", "isotope": "191Ir", "quadrupole_coupling_size_MHz": 326, "highest_NQR_line_MHz": 169}}}, "ground_state": {"method": "r²SCAN", "program": "dft", "energy_above_hull_meV_per_atom": 69, "magnetic_order": "none"}, "notes_on_the_results": {"notes": ["By Löwdin's projections in the DFT code, Ir's d orbitals hold 7.98 electrons, and dxy + dx²−y² − (dxz + dyz)/2 − dz² is −0.04, with z along the axis of Vzz. These counts move charge from anions to cations, so they compare only between sites with like neighbours, and to about 0.03 electron. A positive imbalance makes Vzz more positive, but uneven p orbitals, which aren't counted, often outweigh it.", "The gradient at Ir is less sure than the known error says.", "At Zr1, Zr2 and Ti, a coarser mesh of k-points may change the gradient by up to a quarter, or by 0.04 × 10²¹ V/m² where it is small."]}, "run_times": {"this_property": ["r²SCAN single point with electric field gradients (13 atoms, 1,029 k-points): 2.0 min on 4 vCPUs (Intel Xeon).", "r²SCAN single point with electric field gradients on a coarser k-mesh as a check (13 atoms, 375 k-points): 32 s on 4 vCPUs (Intel Xeon).", "r²SCAN single point (13 atoms, 375 k-points): 16 s on 16 vCPUs (Intel Xeon).", "Together these used 14 vCPU-minutes."]}}